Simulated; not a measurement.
{"formula": "DyRhSn", "space_group": "P-62m", "property": "plasma frequency and Fermi velocity", "method": {"name": "r²SCAN", "program": "Our DFT code and BoltzTraP2 26.3.1", "known_error": "In our tests on 28 metals, its plasma frequencies missed the measured ones by 13% in the median and were mostly too high, most of all in the magnets Fe and FeSn, at 1.7 and 2.6 times the measured."}, "notes": ["BoltzTraP2 interpolated the bands from 247 irreducible k-points. The sums over the Fermi surface are at 300 K, without spin–orbit coupling. The plasma frequency is Drude's, unscreened. All electrons are taken to have one mean free path λ, which isn't calculated. Correlations that make electrons heavier are left out.", "The remaining notes are on the crystal's structure and ground state.", "Dy is calculated as trivalent, with its 4f electrons held in the core, so their moment and levels are left out. Its PAW file is pslibrary's, regenerated with an added f projector that was set by agreement with VASP.", "The ground state's values with spin–orbit coupling are our DFT code's without it, plus the changes that VASP finds in r²SCAN, since our DFT code can't add it with our PAW files that hold 4f electrons in the core."], "caution": "The crystal's structure or ground state is in some doubt; see the notes after the results.", "values": {"plasma_frequency_eV": 3.32, "rms_fermi_velocity_1e5_m_per_s": 3.9, "resistivity_times_mean_free_path_1e-16_ohm_m2": 20.0, "lowest_plasma_frequency_eV": 2.76, "highest_plasma_frequency_eV": 4.23, "resistivity_times_mean_free_path_along_best_axis_1e-16_ohm_m2": 12.4, "resistivity_times_mean_free_path_along_worst_axis_1e-16_ohm_m2": 29.0}, "structure": {"cell": {"a": 7.538, "c": 3.799}, "sites": [["Dy", "3f", 0.4059, 0, 0], ["Rh", "1a", 0, 0, 0], ["Rh", "2d", "1/3", "2/3", 0.5], ["Sn", "3g", 0.7381, 0, 0.5]], "relaxed_in": "r²SCAN", "starting_structure": "a calculated one from the Materials Project"}, "ground_state": {"method": "r²SCAN", "program": "our DFT code", "energy_above_hull_meV_per_atom": 0, "magnetic_order_without_4f_moments": "none"}, "notes_on_the_results": {"notes": ["The plasma frequency is 2.76 eV in the ab plane and 4.23 along c, with a root mean square of 3.32. On their own k-mesh, these sums have 0.58 states per eV and atom at the Fermi level.", "The resistivity times λ is 29.0 × 10⁻¹⁶ Ω m² in the ab plane and 12.4 along c, with a harmonic mean of 20.0.", "The remaining notes are on the crystal's structure and ground state.", "Learned potentials relaxed some other structures of this formula and put them higher, and DFT didn't calculate them, so one may still be lower."]}, "run_times": {"this_property": ["Our DFT code, r²SCAN single point with band energies, 2 runs (9 atoms, 297 k-points): 21 s (bands at 49 k-points) and 29 s (bands at 108 k-points) on 4 vCPUs (AMD EPYC).", "Our DFT code, r²SCAN single point with band energies, 3 runs (9 atoms, 297 k-points): from 16 s (bands at 247 k-points) to 25 s (bands at 320 k-points) on 16 vCPUs (AMD EPYC), summing to 63 s.", "BoltzTraP2, band interpolation and Boltzmann transport, 3 runs (9 atoms, 6 bands): from 4 s (49 irreducible k-points) to 4 s (247 irreducible k-points) on 4 vCPUs (AMD EPYC), summing to 12 s.", "Together these used 21 vCPU-minutes."]}}